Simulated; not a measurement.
{"title": "The binding of Cu–O pairs in Ru", "host": {"structure": "hexagonal close-packed", "space_group": "P6_3/mmc (194)", "sites_in_the_supercell": 96, "its_shortest_side_Å": 10.8}, "method": "Plane-wave PAW DFT in VASP 6.6.1, at 0 K and with no zero-point energy, in one periodic supercell of the ideal crystal. The learned potential PET-MAD proposed starts, and r²SCAN relaxed them. PBEsol and RPBE are single points on those structures, scaled to each one's own volume, and might themselves prefer others. All three share r²SCAN's corrections for a denser k-mesh and for elastic images. Relaxations were at a fixed lattice, at 420 eV on a 3×3×2 shifted mesh. The pairs' began shaken, and any symmetry that they nearly ended with was then made exact. The guests' values are from final single points at 500 eV, on a 4×4×4 shifted mesh, with Gaussian smearing of 0.2 eV extrapolated to none. The denser mesh is 6×6×6 shifted, with r²SCAN's density held, so VASP warns of its stress and forces, which aren't used. The ratios of the host's axes are r²SCAN's in our DFT code, another code. The potential relaxed 42 placings of the pair, and r²SCAN 6 of those: the nearest few, and the potential's lowest. So a lower form, or a bound one further apart, can have been missed. Of the forms that the potential's lowest led to, 2 lay over 0.12 eV above r²SCAN's lowest at the relaxations' settings, and went no further. Sites are compared without the correction for images, with a replaced atom going to the bulk. No run with a guest had spin.", "definitions": "A binding energy is the total energy of the two lone guests' cells, less that of the pair's cell and the perfect one, so it's positive where they attract. It's corrected for each cell's elastic energy with its periodic images, by point dipoles in an anisotropic continuum, from r²SCAN's stresses and stiffness in all three methods. Each guest is on the site that r²SCAN found lowest for it alone, of those listed as tried, and may shift in a pair. Only the lowest place of each sort is given, and another, such as a second kind of void, can lie within 0.03 eV. The host lacks only the atoms that the guests replace. No further vacancy, antisite or third guest takes part, and nothing precipitates, though any of those may lie far lower. Spins are collinear, with no spin–orbit coupling. A relaxation volume is that by which the free crystal would swell, and a moment is that in the atom's own sphere. A guest's neighbours are the host's atoms up to 0.35 Å beyond its nearest. A lone guest's offset of under 0.1 Å from its site may only be left from a shaken start.", "lab_check": "Pairs of a substitutional and an interstitial guest missed our mark against measurements. For O with Ti, V and Ta in Nb, r²SCAN binds too weakly by 0.19, 0.14 and 0.24 eV (27, 25 and 80%), so its mean error is 37% of their mean binding, where the mark was 30%. The signs and the order are right. Those measurements (Lauf and Altstetter, Acta Metall. 27, 1979) rest on a model of trapping in alloys of a few per cent. No other host, and no interstitial but O, was checked.", "known_errors": "The cell's size is probably the largest error. Going from 108 to 256 atoms moved r²SCAN's binding energy of the closest pair by 0.004 eV (2%) for Al–Al in Cu and 0.005 (10%) for Cu–Cu in Al, but by 0.08 (48%) for Ti–O in Al, whose greatest fell by 0.06 (60%). So one of under about 0.1 eV may be the cell's, even where the methods agree. Relaxing at the coarser settings can leave 0.02 eV, which is 20% of a weak binding of 0.1 eV. In five cases, denser meshes moved r²SCAN's by up to 0.024 eV (at most 14% of a case's largest), and the other two methods', with the shared correction, by up to 0.04 (at most 42%). In two, a higher cutoff with harder datasets moved them by up to 0.008 eV (5%). Those tests moved a lone guest's relaxation volume by up to 1.3 Å³ (20%). A harder search with the same potential, from another seed, found no lower pair in 6 of 6 cases. All these tests were in Al or Cu, but for one of the self-consistent mesh in Mo. Halving the smearing moves a binding energy by 0.005 eV on average (5% of a weak one), and by up to 0.025. No second code has repeated these values.", "host's_volume_per_atom_Å³": {"r²SCAN": 13.56, "PBEsol": 13.33, "RPBE": 13.97}, "lone_guests_in_r²SCAN": {"Cu": {"site": "in place of Ru", "neighbours_Å": "6 Ru at 2.65, 6 Ru at 2.71", "off_its_site_Å": 0.0, "Bader_charge": 0.06, "relaxation_volume_Å³": -1.2, "principal_elastic_dipoles_eV": [-2.9, -2.9, -1.6]}, "O": {"site": "between the sites", "other_sites_tried_eV_above_it": {"off-centre in a vacancy of Ru": 0.26}, "neighbours_Å": "1 Ru at 1.88, 3 Ru at 1.91", "Bader_charge": -0.96, "relaxation_volume_Å³": 11.0, "principal_elastic_dipoles_eV": [19.2, 19.2, 32.4]}}, "pairs": [{"distance_Å": 1.8, "binding_energy_eV": {"r²SCAN": 0.525, "PBEsol": 0.537, "RPBE": 0.445}, "of_which_the_corrections_eV": {"for_images": -0.02, "to_the_densest_mesh": -0.043}, "r²SCAN": {"shared_neighbours": 0, "change_in_relaxation_volume_Å³": -1.3, "host's_largest_move_Å": 0.19, "Cu": {"neighbours_Å": "3 Ru at 2.43, 6 Ru at 2.76", "off_its_site_Å": 0.41, "Bader_charge": 0.27}, "O": {"neighbours_Å": "3 Ru at 1.92", "Bader_charge": -0.96}}}, {"distance_Å": 1.86, "binding_energy_eV": {"r²SCAN": 0.218, "PBEsol": 0.204, "RPBE": 0.162}, "of_which_the_corrections_eV": {"for_images": -0.024, "to_the_densest_mesh": -0.033}, "r²SCAN": {"shared_neighbours": 0, "change_in_relaxation_volume_Å³": -0.9, "host's_largest_move_Å": 0.3, "Cu": {"neighbours_Å": "2 Ru at 2.49, 2 Ru at 2.56, 2 Ru at 2.65, 2 Ru at 2.75", "off_its_site_Å": 0.32, "Bader_charge": 0.26}, "O": {"neighbours_Å": "1 Ru at 1.90, 2 Ru at 1.91", "Bader_charge": -0.97}}}, {"distance_Å": 2.83, "binding_energy_eV": {"r²SCAN": 0.02, "PBEsol": 0.019, "RPBE": 0.027}, "of_which_the_corrections_eV": {"for_images": -0.004, "to_the_densest_mesh": -0.036}, "r²SCAN": {"shared_neighbours": 3, "change_in_relaxation_volume_Å³": 0.1, "host's_largest_move_Å": 0.39, "Cu": {"neighbours_Å": "3 Ru at 2.62, 3 Ru at 2.68, 6 Ru at 2.75", "off_its_site_Å": 0.05, "Bader_charge": 0.06}, "O": {"neighbours_Å": "1 Ru at 1.87, 3 Ru at 1.90", "Bader_charge": -0.96}}}, {"distance_Å": 3.1, "binding_energy_eV": {"r²SCAN": 0.139, "PBEsol": 0.135, "RPBE": 0.134}, "of_which_the_corrections_eV": {"for_images": -0.012, "to_the_densest_mesh": -0.021}, "r²SCAN": {"shared_neighbours": 2, "change_in_relaxation_volume_Å³": 0.0, "host's_largest_move_Å": 0.38, "Cu": {"neighbours_Å": "1 Ru at 2.64, 1 Ru at 2.65, 2 Ru at 2.67, 1 Ru at 2.69, 4 Ru at 2.71, 1 Ru at 2.72, 2 Ru at 2.73", "off_its_site_Å": 0.01, "Bader_charge": 0.05}, "O": {"neighbours_Å": "1 Ru at 1.88, 3 Ru at 1.91", "Bader_charge": -0.96}}}], "greatest_binding_energy_of_these_eV": {"r²SCAN": 0.525, "PBEsol": 0.537, "RPBE": 0.445}, "the_methods'_agreement": {"the_closest_form": "attracts in r²SCAN, PBEsol and RPBE", "each_method's_lowest_form": "attracts in r²SCAN, PBEsol and RPBE", "methods_that_prefer_another_form_than_r²SCAN's_by_over_0.02_eV": "none"}, "pairing_constant": {"about": "The number of pairs over the product of the lone guests' numbers, all three counted per host atom, in a dilute solution at equilibrium. It's summed over the listed forms that bind, each by its number of orientations, and has no vibrational or magnetic entropy, so it's good only to an order of magnitude at best. It's less sure where a lone guest rattles on its site, as F does in Cu, whose 24 orientations could as well count as one. The guests may not move fast enough to reach it.", "log10_at_100_°C": {"r²SCAN": 7.1, "PBEsol": 7.3, "RPBE": 6.0}, "log10_at_400_°C": {"r²SCAN": 3.9, "PBEsol": 4.0, "RPBE": 3.4}}, "atoms_near_r²SCAN's_lowest_pair_Å": "Cu 0.00 0.00 0.00; O 0.00 0.00 -1.80; Ru 1.49 -0.86 -2.65; Ru 0.00 1.72 -2.65; Ru -1.49 -0.86 -2.65; Ru 1.40 -0.81 1.81; Ru 0.00 1.62 1.81; Ru -1.40 -0.81 1.81; Ru -1.36 2.37 -0.39; Ru 1.37 -2.37 -0.39; Ru 2.73 -0.01 -0.39; Ru 1.36 2.37 -0.39; Ru -2.73 -0.01 -0.39; Ru -1.37 -2.37 -0.39; Ru 0.00 0.00 -4.72; Ru 2.71 1.57 -2.54; Ru -2.71 1.57 -2.54; Ru 0.00 -3.13 -2.54", "doubts": ["Some of these results are doubtful; see the notes after them."], "notes_on_the_results": {"doubts": ["r²SCAN's binding energy is still +0.14 eV in the farthest form, so further shells, and the guests' periodic images, may matter too.", "At 2.83 Å, the correction to the densest mesh is over half the size of r²SCAN's binding energy, and a denser one could change it again. The methods share that correction, so their agreement doesn't test it."]}, "run_times": ["a reference's energy against its size, by r²SCAN in VASP (2 atoms): 155 s on 32 vCPUs (AMD EPYC).", "a reference's energy against its size, by PBEsol in VASP (2 atoms): 89 s on 32 vCPUs (AMD EPYC).", "a reference's energy against its size, by RPBE in VASP (2 atoms): 108 s on 32 vCPUs (AMD EPYC).", "a relaxation by r²SCAN at the quick settings, in VASP, 13 runs (96 to 97 atoms): 1,445 to 8,890 s each on 32 vCPUs (AMD EPYC, Intel Xeon).", "the strained host, for its stiffness, by r²SCAN in VASP, 6 runs (2 atoms): 556 to 1,048 s each on 32 vCPUs (AMD EPYC).", "tests of the perfect cell for a distortion and a moment, by r²SCAN in VASP (96 atoms): 9,716 s on 32 vCPUs (AMD EPYC).", "a single point by r²SCAN at the final settings, and on a denser mesh with its density held, in VASP, 8 runs (96 to 97 atoms): 3,997 to 30,024 s each on 32 vCPUs (AMD EPYC, Intel Xeon).", "a search with the learned potential PET-MAD, 6 runs: 31 to 163 s each on 8 vCPUs (AMD EPYC, Intel Xeon).", "a single point by PBEsol at the final settings, in VASP, 7 runs (96 to 97 atoms): 826 to 3,662 s each on 32 vCPUs (AMD EPYC, Intel Xeon).", "a single point by RPBE at the final settings, in VASP, 7 runs (96 to 97 atoms): 623 to 6,730 s each on 32 vCPUs (AMD EPYC, Intel Xeon)."]}